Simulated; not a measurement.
{"formula": "BaZn3In2O7", "space_group": "P6_3mc", "property": "lattice thermal conductivity", "of": {"temperature_K": 300}, "method": {"name": "harmonic phonons by finite displacements in r²SCAN", "program": "Our DFT code for the forces and phonopy 4.13 for the interpolation, with our own scripts for the force constants and sums", "known_error": "In our tests of r²SCAN, 11 of 136 crystals with a measured structure had an imaginary mode, and in 7 crystals whose lowest mode was at 20i to 73i cm⁻¹, VASP's lay within 9 cm⁻¹ of it."}, "notes": ["The remaining notes are on the crystal's structure and ground state.", "The gap of an oxide of Zn, Cd, In or tetravalent Sn in r²SCAN is often half the real one."], "caution": "Some of these results are doubtful; see the notes after them.", "structure": {"cell": {"a": 6.354, "c": 10.337}, "sites": [["Ba", "2b", "1/3", "2/3", 0], ["Zn", "6c", 0.1766, 0.8234, 0.3407], ["In", "2a", 0, 0, 0.0982], ["In", "2b", "1/3", "2/3", 0.6567], ["O", "2a", 0, 0, 0.2985], ["O", "6c", 0.1744, 0.8256, 0.5313], ["O", "6c", 0.4921, 0.5079, 0.7824]], "relaxed_in": "r²SCAN", "starting_structure": "a calculated one from the Open Quantum Materials Database"}, "values": {"conductivity_W_per_m_K": null}, "ground_state": {"method": "r²SCAN", "program": "our DFT code", "energy_above_hull_meV_per_atom": 28, "magnetic_order": "none"}, "notes_on_the_results": {"notes": ["No conductivity was calculated, since the Boltzmann equation needs every phonon to be real.", "There are imaginary modes at 4 of the 4 wavevectors that were calculated. The lowest calculated mode is 95i cm⁻¹ at Γ. It has 92% of its kinetic energy on O, and moves the atoms mostly perpendicular to c. O moves furthest. So the crystal would distort at 0 K, unless zero-point motion prevents it. Heat can make such a structure stable, which harmonic phonons can't show."]}, "run_times": {"this_property": ["Our DFT code, r²SCAN single point (26 atoms, 144 k-points): 42 s on 4 vCPUs (Intel Xeon).", "Our DFT code, r²SCAN single point, 76 runs: from 24 s (26 atoms, 144 k-points) to 80 s (52 atoms, 72 k-points) on 16 vCPUs (AMD EPYC), summing to 68 min.", "Our DFT code, r²SCAN DFPT permittivity and Born charges with their ground state (26 atoms, 75 k-points, further k-points of its own for the field's response): 1.8 min on 16 vCPUs (AMD EPYC).", "phonopy, phonon spectrum and thermal properties from given force constants (26 atoms): 6 s on 4 vCPUs (AMD EPYC).", "phonopy, phonon density of states from given force constants (26 atoms): 3 s on 4 vCPUs (AMD EPYC).", "Together these used 19 vCPU-hours."]}}